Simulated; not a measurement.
{"formula": "UPtGa", "space_group": "P-62m", "property": "Raman spectrum", "method": {"name": "harmonic modes at Γ, from force constants by displacements in r²SCAN", "program": "The DFT code, with our own scripts for the modes and their symmetries", "known_error": "In our tests on 8 metals, half of 23 measured Raman lines were met within 2.1%, but three were 13 to 15% off."}, "notes": ["The lines' areas aren't calculated.", "The magnetic order has less symmetry than the atoms, and the modes are averaged over its domains, so any splitting that it causes is left out.", "Scattering by magnons is left out.", "The k-points can move a metal's low modes far: in our tests a denser mesh raised one by half in one metal, and made a large imaginary one real in another.", "The vibrations are calculated without spin–orbit coupling, which can shift them with such heavy atoms.", "The remaining notes are on the crystal's structure and ground state.", "A partly filled 5f shell has several states in r²SCAN, and a calculation can end in one that is up to 0.1 eV per atom above the lowest, with another gap and another ranking of the magnetic orders. In our tests, r²SCAN's volumes for metals with moments on uranium ran from 4% too small to 7% too large.", "DFT can miss strong correlation in the 5f bands of uranium, so the real states at the Fermi level may be quite different.", "r²SCAN can give a metal moments that are too large, or that the real one lacks, and can choose the wrong order."], "caution": "Some of these results are doubtful; see the notes after them.", "values": {"lines_allowed_by_symmetry": 10, "strongest_line_cm-1": null, "strongest_line_percent_of_area": null, "strongest_line_efficiency_1e-9_per_cm_per_sr": null, "total_efficiency_1e-9_per_cm_per_sr": null, "lines": [{"frequency_cm-1": 68, "symmetry": "E′", "kinetic_energy_and_motion": "Pt 71%, U 23%"}, {"frequency_cm-1": 85, "symmetry": "A1′", "kinetic_energy_and_motion": "U 92%"}, {"frequency_cm-1": 85, "symmetry": "E″", "kinetic_energy_and_motion": "U 99%"}, {"frequency_cm-1": 86, "symmetry": "E′", "kinetic_energy_and_motion": "Pt 67%, U 27%"}, {"frequency_cm-1": 106, "symmetry": "E′", "kinetic_energy_and_motion": "Pt 53%, U 46%"}, {"frequency_cm-1": 109, "symmetry": "E′", "kinetic_energy_and_motion": "Pt 53%, U 43%"}, {"frequency_cm-1": 147, "symmetry": "E′", "kinetic_energy_and_motion": "Ga 79%"}, {"frequency_cm-1": 158, "symmetry": "E″", "kinetic_energy_and_motion": "Ga 99%"}, {"frequency_cm-1": 159, "symmetry": "E′", "kinetic_energy_and_motion": "Ga 90%"}, {"frequency_cm-1": 187, "symmetry": "A1′", "kinetic_energy_and_motion": "Ga 92%"}], "optical_modes_by_where_symmetry_allows_them": {"Raman": "2A1′ + 2E″", "infrared": "3A2″", "Raman and infrared": "6E′", "neither Raman nor infrared": "A1″ + 2A2′"}}, "structure": {"cell": {"a": 7.134, "c": 4.067}, "sites": [["U", "3f", 0.4185, 0, 0], ["Pt", "1a", 0, 0, 0], ["Pt", "2d", "1/3", "2/3", 0.5], ["Ga", "3g", 0.759, 0, 0.5]], "relaxed_in": "r²SCAN", "starting_structure": "a calculated one from the Materials Project"}, "ground_state": {"method": "r²SCAN", "program": "dft", "energy_above_hull_meV_per_atom": 0, "magnetic_order": "antiferromagnetic"}, "notes_on_the_results": {"notes": ["In r²SCAN the crystal has no gap, so any laser would be in resonance.", "A separate calculation of its harmonic spectrum, by frozen waves, found no imaginary mode at its own wavevectors.", "The remaining notes are on the crystal's structure and ground state.", "The ground state's moments on uranium are the spins alone, without the orbital moments that spin–orbit coupling brings. The real moments on uranium, and their order, may be quite different, and in many such metals they vanish.", "In its magnetic order, a distortion shifts atoms by up to 0.02 Å, which is averaged out in the structure that is given."]}, "run_times": {"this_property": ["r²SCAN finite-difference Γ-point phonons with their ground state (18 atoms, 245 k-points, spin-polarised): 4.5 h on 16 vCPUs (Intel Xeon)."]}}